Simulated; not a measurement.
{"formula": "KBi(IO3)3(OH)", "space_group": "P-1", "property": "electric field gradients and quadrupole couplings", "method": {"name": "r²SCAN", "program": "dft", "known_error": "In our tests on 74 crystals, 83 quadrupole couplings of various elements lay typically 10% from the measured ones, and within 25% four times in five, though small ones can be far off."}, "notes": ["The gradients are for atoms at rest. Vzz is the tensor's principal value of largest size. A coupling is the size of eQVzz/h, for the isotope's tabulated quadrupole moment Q (Stone, IAEA, INDC(NDS)-0833, 2021, and for Bi arXiv:2503.19488). A site's number counts its element's sites in the structure's order. The gradients are calculated with harder PAW data than usual, which can change the gradients at elements other than Bi by about a tenth.", "Spin–orbit coupling is left out, which can move the gradients at and beside Bi and I. In our tests it moved some heavy elements' by next to nothing, and Bi's in Bi₂Se₃ by over half.", "Our tests had no ²H. Where water or a CH₃, NH₃ or NH₄ group turns, a measured coupling is an average, and can be far smaller.", "The remaining notes are on the crystal's structure and ground state.", "With spin–orbit coupling a gap in r²SCAN is usually too narrow, so it needn't be nearer the real one than the gap without."], "caution": "The crystal's structure or ground state is in some doubt; see the notes after the results.", "structure": {"cell": {"a": 7.359, "b": 8.173, "c": 8.895, "alpha": 100.13, "beta": 93.33, "gamma": 107.84}, "sites": [["K", "2i", 0.1706, 0.1241, 0.3762], ["Bi", "2i", 0.3697, 0.0595, 0.7673], ["H", "2i", 0.1948, 0.2773, 0.6842], ["I", "2i", 0.0465, 0.7415, 0.0066], ["I", "2i", 0.2305, 0.6548, 0.4204], ["I", "2i", 0.4882, 0.607, 0.8348], ["O", "2i", 0.1271, 0.5756, 0.8924], ["O", "2i", 0.1195, 0.9155, 0.8952], ["O", "2i", 0.1429, 0.1596, 0.7018], ["O", "2i", 0.1982, 0.8453, 0.5472], ["O", "2i", 0.2357, 0.5122, 0.5526], ["O", "2i", 0.2357, 0.8231, 0.1665], ["O", "2i", 0.2791, 0.4038, 0.2192], ["O", "2i", 0.4378, 0.3219, 0.9568], ["O", "2i", 0.4876, 0.7547, 0.4093], ["O", "2i", 0.4852, 0.1787, 0.2029]], "relaxed_in": "r²SCAN", "starting_structure": "a measured one from the Crystallography Open Database"}, "values": {"sites": {"K": {"Vzz_1e21_V_per_m2": -1.55, "asymmetry": 0.51, "isotope": "39K", "quadrupole_coupling_size_MHz": 2.27, "highest_NQR_line_MHz": 1.18}, "Bi": {"Vzz_1e21_V_per_m2": -47.9, "asymmetry": 0.06, "Vzz_axis": "towards a neighbouring O", "isotope": "209Bi", "quadrupole_coupling_size_MHz": 489, "highest_NQR_line_MHz": 81.5}, "H": {"Vzz_1e21_V_per_m2": 4.32, "asymmetry": 0.04, "isotope": "2H", "quadrupole_coupling_size_MHz": 0.299, "highest_NQR_line_MHz": 0.227}, "I1": {"Vzz_1e21_V_per_m2": -57.1, "asymmetry": 0.16, "isotope": "127I", "quadrupole_coupling_size_MHz": 949, "highest_NQR_line_MHz": 283}, "I2": {"Vzz_1e21_V_per_m2": -57.5, "asymmetry": 0.23, "isotope": "127I", "quadrupole_coupling_size_MHz": 956, "highest_NQR_line_MHz": 284}, "I3": {"Vzz_1e21_V_per_m2": -57.7, "asymmetry": 0.13, "isotope": "127I", "quadrupole_coupling_size_MHz": 960, "highest_NQR_line_MHz": 287}, "O1": {"Vzz_1e21_V_per_m2": 14.4, "asymmetry": 0.14, "isotope": "17O", "quadrupole_coupling_size_MHz": 8.92, "highest_NQR_line_MHz": 2.66}, "O2": {"Vzz_1e21_V_per_m2": 14.6, "asymmetry": 0.09, "isotope": "17O", "quadrupole_coupling_size_MHz": 9.04, "highest_NQR_line_MHz": 2.71}, "O3": {"Vzz_1e21_V_per_m2": 12.5, "asymmetry": 0.62, "isotope": "17O", "quadrupole_coupling_size_MHz": 7.72, "highest_NQR_line_MHz": 2.18}, "O4": {"Vzz_1e21_V_per_m2": 13.7, "asymmetry": 0.09, "isotope": "17O", "quadrupole_coupling_size_MHz": 8.46, "highest_NQR_line_MHz": 2.53}, "O5": {"Vzz_1e21_V_per_m2": 14.4, "asymmetry": 0.17, "isotope": "17O", "quadrupole_coupling_size_MHz": 8.92, "highest_NQR_line_MHz": 2.66}, "O6": {"Vzz_1e21_V_per_m2": 14.1, "asymmetry": 0.16, "isotope": "17O", "quadrupole_coupling_size_MHz": 8.73, "highest_NQR_line_MHz": 2.61}, "O7": {"Vzz_1e21_V_per_m2": 13.4, "asymmetry": 0.18, "isotope": "17O", "quadrupole_coupling_size_MHz": 8.32, "highest_NQR_line_MHz": 2.48}, "O8": {"Vzz_1e21_V_per_m2": 14.6, "asymmetry": 0.23, "isotope": "17O", "quadrupole_coupling_size_MHz": 9.04, "highest_NQR_line_MHz": 2.68}, "O9": {"Vzz_1e21_V_per_m2": 14.8, "asymmetry": 0.23, "isotope": "17O", "quadrupole_coupling_size_MHz": 9.16, "highest_NQR_line_MHz": 2.72}, "O10": {"Vzz_1e21_V_per_m2": 14.8, "asymmetry": 0.17, "isotope": "17O", "quadrupole_coupling_size_MHz": 9.19, "highest_NQR_line_MHz": 2.74}}}, "ground_state": {"method": "r²SCAN", "program": "dft", "energy_above_hull_meV_per_atom": 11, "magnetic_order": "none"}, "notes_on_the_results": {"notes": ["By Löwdin's projections, Bi's p orbital along the axis of Vzz holds 0.54 electrons, and the two across it 0.48 each on average. These counts move charge from anions to cations, so they compare only between sites with like neighbours, and to about 0.03 electron. In our tests an imbalance of under 0.2 electron followed the gradient poorly.", "The remaining notes are on the crystal's structure and ground state.", "The ground state's band edges weren't searched for again with spin–orbit coupling, so its gap with that may be too wide.", "Without spin–orbit coupling, a wide gap in r²SCAN of an oxide of Bi is typically within about 10% of the measured edge of absorption."]}, "run_times": {"this_property": ["r²SCAN single point with electric field gradients (32 atoms, 96 k-points, 800 eV cutoff): 63 s on 16 vCPUs (AMD EPYC).", "r²SCAN single point (32 atoms, 96 k-points): 52 s on 16 vCPUs (AMD EPYC).", "Together these used 31 vCPU-minutes."]}}